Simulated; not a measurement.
{"formula": "ZrSnS3", "space_group": "Pnma", "property": "orbital make-up of the electronic states", "method": {"name": "r²SCAN+rVV10, with Löwdin's projections of the states", "program": "our DFT code", "known_error": "In our tests on 61 crystals, our DFT code and VASP agreed within 0.05 eV on a centre and 1 point on a share nine times in ten, but another choice of orbitals often changes a share by 10 to 60% of itself, and typically moves a centre by 0.1 eV, or by 0.3 for an early metal's d and 0.7 for a metal's p."}, "notes": ["Our DFT code projects the states on free atoms' orbitals, made orthogonal by Löwdin's method, and our own script averages over energy, so counts and shares are approximate.", "A shell's centre is the mean energy of the middle 80% of its filled states, over all its element's atoms, and its marks are the means around their 10% and 90% points. Its count includes its share of the bonds, so a formally empty shell has one too.", "Energies are from the valence-band top, and states are counted down to −17 eV. A shell may have gaps between its marks, so its centre is a mean and needn't be a level. Weight in a distant band can pull a mark far out, and the centre too.", "The shares of the highest filled and the lowest empty state are means over any states that are degenerate with them. Those within 0.3 eV can differ, since a flatter band nearby can outweigh that state.", "The rest of the states lies in shells that aren't named, such as most elements' outer s, or in no orbital, as between the atoms. Most metals' empty p shells aren't projected on, so their neighbours' counts and shares take in part of that weight.", "These states are calculated without spin–orbit coupling, which would split Sn 5p.", "The remaining notes are on the crystal's structure and ground state.", "The gap in r²SCAN+rVV10 is typically 20 to 30% too narrow, by our tests."], "values": {"filled_shells": {"Zr 4d": {"electrons_per_atom": 2.6, "centre_eV": null, "lower_mark_eV": null, "upper_mark_eV": -1.5}, "Sn 5s": {"electrons_per_atom": 1.8, "centre_eV": -5.1, "lower_mark_eV": -9.2, "upper_mark_eV": -0.7}, "Sn 5p": {"electrons_per_atom": 1.7, "centre_eV": null, "lower_mark_eV": null, "upper_mark_eV": -1.0}, "S 3p": {"electrons_per_atom": 4.6, "centre_eV": -2.71, "lower_mark_eV": -4.8, "upper_mark_eV": -1.1}}, "shares_within_0.3_eV_of_the_valence_band_top_percent": {"S 3p": 62, "Sn 5s": 20, "Sn 5p": 8, "Zr 4d": 7, "the rest": 2}, "shares_within_0.3_eV_of_the_conduction_band_bottom_percent": {"Zr 4d": 71, "S 3p": 15, "Sn 5p": 5, "the rest": 8}, "shares_of_the_highest_filled_state_percent": {"S 3p": 62, "Sn 5s": 22, "Zr 4d": 7, "Sn 5p": 7, "the rest": 2}, "shares_of_the_lowest_empty_state_percent": {"Zr 4d": 73, "S 3p": 15, "Sn 5p": 3, "Sn 5s": 1, "the rest": 9}}, "structure": {"cell": {"a": 9.302, "b": 3.728, "c": 13.83}, "sites": [["Zr", "4c", 0.1622, 0.25, 0.0484], ["Sn", "4c", 0.0445, 0.25, 0.6715], ["S", "4c", 0.0113, 0.25, 0.8921], ["S", "4c", 0.1702, 0.25, 0.4928], ["S", "4c", 0.2719, 0.25, 0.2167]], "relaxed_in": "r²SCAN+rVV10", "starting_structure": "a measured one from the Crystallography Open Database"}, "ground_state": {"method": "r²SCAN+rVV10", "program": "our DFT code", "energy_above_hull_meV_per_atom": 0, "magnetic_order": "none"}, "notes_on_the_results": {"notes": ["Part of Zr 4d lies far down, among the s bands, which pull its lower mark down to −10.7 eV, and can pull its centre too, which comes out at −3.73 eV, so neither is given as a value.", "Part of Sn 5p lies far down, among the s bands, which pull its lower mark down to −12.7 eV, and can pull its centre too, which comes out at −4.17 eV, so neither is given as a value."]}, "run_times": {"this_property": ["Our DFT code, r²SCAN+rVV10 single point with density of states (20 atoms, 63 k-points, 360-point k-mesh for the density of states): 45 s on 16 vCPUs (AMD EPYC)."]}}